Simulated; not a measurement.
{"formula": "Sr3CaO4", "space_group": "Cmmm", "property": "point defect", "of": {"defect": "interstitial H"}, "method": {"name": "HSE06 supercell at one k-point, with the atoms held where r²SCAN left them after a search in PBEsol, and corrected for its size", "program": "VASP 6.6.1, with our DFT code for the band gap and the permittivities, and pydefect 0.10.1 for the correction", "known_error": "Hydrogen's levels were 0.09 eV from measured ones on average in eight semiconductors, though in wide gaps it came out deep where a shallow state is also seen."}, "notes": ["Charges from +1 to −1 were calculated, in a supercell of 48 atoms whose images lie 9.5 Å apart. There, at one mean-value k-point, away from Γ, VASP relaxed eleven defect structures with PBEsol, and then, with r²SCAN, the best at each charge that the defect held. A relaxation stops, often at its first step in the second functional, once it is predicted to gain under 4 meV more in the first or 8 meV in the second, and that gain is counted. One that runs out of steps may have up to 50 meV left. The size correction (after Kumagai and Oba) uses a static permittivity of 17.9 to 18.6 by axis.", "Only its likeliest places were calculated, so a lower one may have been missed. Only the nearest neighbours are listed, so longer bonds may be left out.", "The remaining notes are on the crystal's structure and ground state.", "The gap in r²SCAN is typically 20 to 30% too narrow, by our tests."], "caution": "Some of these results are doubtful; see the notes after them.", "values": {"host_band_gap_eV": 4.81, "stable_charges": [1, -1], "transition_levels": [{"charges": "+1/-1", "above_valence_band_eV": 3.45, "below_conduction_band_eV": 1.36}]}, "structure": {"cell": {"a": 7.181, "b": 10.146, "c": 3.587}, "sites": [["Sr", "2a", 0, 0, 0], ["Sr", "4f", 0.25, 0.25, 0.5], ["Ca", "2b", 0.5, 0, 0], ["O", "4h", 0.2589, 0, 0.5], ["O", "4i", 0, 0.2551, 0]], "relaxed_in": "r²SCAN", "starting_structure": "a calculated one from the Alexandria database"}, "ground_state": {"method": "r²SCAN", "program": "our DFT code", "energy_above_hull_meV_per_atom": 27, "magnetic_order": "none"}, "notes_on_the_results": {"notes": ["VASP then ran HSE06 on four of the defect's structures and on the perfect cell, with the atoms held. Those are the states that were stable in r²SCAN or might become so, and the hybrid hasn't tested any other charge. The valence-band top is the perfect cell's highest level, moved by r²SCAN's step from its k-point to the true top, and the gap of 4.8 eV is HSE06's by our DFT code.", "As the Fermi level rises through the gap, the defect's charge goes from +1 to −1. (+1/−1) lies 3.45 eV above the valence-band top and 1.36 eV below the conduction-band bottom. It takes more than one electron at once (negative U), and there the charge 0 lies 1.34 eV higher by a hydrogen-like estimate.", "Counting from the valence-band top, the study from r²SCAN's energies, in the same gap, has (+1/−1) at 3.36 eV.", "At a charge of +1, it has 1 O at 0.97 Å. At a charge of −1, it has 4 Sr at 2.13 to 2.17 Å and 4 O at 2.48 Å.", "HSE06 often makes so wide a gap too narrow, by a few tenths of an eV or, in the widest, by over 2 eV, so levels may lie further from one edge or both than is given, and one just inside the true gap may be missed."]}, "run_times": {"this_property": ["Our DFT code, r²SCAN single point (8 atoms, 80 k-points): 5 s on 4 vCPUs (AMD EPYC).", "Our DFT code, HSE06 single point with band energies, 2 runs (8 atoms, 54 k-points, bands at 1 k-point): 17 to 18 s each on 16 vCPUs (AMD EPYC).", "Our DFT code, r²SCAN single point with band energies (8 atoms, 128 k-points, bands at 4 k-points): 6 s on 4 vCPUs (AMD EPYC).", "Our DFT code, r²SCAN DFPT Γ-point phonons, permittivity and Born charges with their ground state (8 atoms, 80 k-points, further k-points of its own for the field's response): 9 s on 16 vCPUs (AMD EPYC).", "pydefect, finite-size charge corrections, 16 runs: 2 to 3 s each on 4 vCPUs, summing to 35 s.", "Its runs, timed or not, include those on the perfect crystal, and the semilocal search for the defect's structures."]}}